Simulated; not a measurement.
{"material": "amorphous SiO₂/largely crystalline HfO₂ with an oxide layer of 75% Ba and 25% Yb", "family": "dipole layers between amorphous silica and largely crystalline hafnia", "design": {"dopant": "Yb", "codopant": "Ba", "share": 75}, "added_cations_1e14_per_cm2": {"Ba": 5.44, "Yb": 1.81}, "method": "Learned potentials made this structure. NEP89 quenched the two films, and PET-MAD relaxed them, and then, with every mass set to 25 u, melted the middle of the stack at 5000 K, held it at 3200 K for 4.5 ps, cooled it to 1400 K in 9 ps and then to 100 K, and relaxed it. r²SCAN in VASP at 420 eV (PAW, Γ point, dipole correction) then relaxed it for up to 12 steps, towards 0.12 eV/Å. Atoms tagged 0 stayed where the potentials put them, and those tagged 2 moved as one body. A threshold shift is the vacuum step of a blank, which is the same stack with a layer of HfO₂, less this stack's. The learned potential is poor for open 4f shells, so it melted Lu in place of Yb, and only the DFT relaxation tells the two apart. There Yb is trivalent, with its 4f electrons held in the core, so their levels are left out of the gap. Our DFT code has no PAW file of Eu, Gd or Yb with 4f in the core, so VASP calculated these cells. The undoped ones are our DFT code's.", "check_against_measurements": "This method missed its check: for six elements, differences between mean shifts were 0.32 V off, where 0.25 was allowed and predicting no change gives 0.44. That supports a large change's direction, and not its size. The other quantities are unchecked. No measured shift was compared for Ba. No measured shift was compared for Yb.", "limits": "There is no silicon channel, gate metal or fixed charge, and the layer was put at the interface by hand. The potentials have no explicit long-range electrostatics. PET-MAD's energies favour large dipoles more than r²SCAN's do, so it probably exaggerates differences between layers. The slab's free faces can set its gap. The melt's height is fixed by an assumed volume for each oxide, which the added thickness mostly repeats.", "note": "This is one small glass. Its step scatters from glass to glass by 0.6 to 1.2 V, depending on the layer, so only the mean of many is a prediction. A state's shares are of its weight inside VASP's PAW spheres, and another division would give other shares.", "zero_of_the_shifts": "The blank only adds HfO₂ to HfO₂, which should shift nothing, yet its vacuum step lies 0.26 ± 0.05 V from that of the stack with no layer, for an unknown cause. So the zero of these shifts is unsure by about that much, and those from the blank were mostly more negative than the measured ones.", "threshold_shift_of_all_cells_V": {"mean": -1.179, "standard_error": 0.086, "cells": 127, "mean_from_the_stack_with_no_layer": -0.911}, "r2SCAN": {"vacuum_step_hafnia_less_silica_eV": 0.99, "slab_gap_eV": 3.029, "highest_filled_state_shares": {"O": 0.95, "Si": 0.0, "Hf": 0.05, "Ba": 0.0, "Yb": 0.0}, "lowest_empty_state_shares": {"O": 0.54, "Si": 0.37, "Hf": 0.01, "Ba": 0.04, "Yb": 0.04}, "threshold_shift_V": -2.266, "largest_force_left_eV_per_angstrom": 0.202, "dopants": {"Ba": {"effective_coordination_number": 5.74, "oxygen_bond_angstrom": 2.751, "share_of_its_oxygens_on_Si": 0.33, "share_of_its_oxygens_on_Hf": 0.67}, "Yb": {"effective_coordination_number": 5.13, "oxygen_bond_angstrom": 2.207, "share_of_its_oxygens_on_Si": 0.7, "share_of_its_oxygens_on_Hf": 0.3}}, "Si_O_Si_bridges": 43, "oxygens_on_one_Si": 10, "O_O_bonds": 0}, "structure_from_the_learned_potentials": {"cell_angstrom": [10.5, 10.5, 30.0], "elements": "O O O O O O Si O Si Si Si O O O O O Si Si Si O O O O O O Si Si Si O O O Si O O O O Si O O O O Si O O O O Si Si O O Si Si O O Si O O O O O Si Si Si Si O O O Si O O O Si O O Hf O O Hf Hf Hf O O O Hf O O O O Hf O O O Hf O O Hf O O O O Hf O Hf O O Hf O O O O O O Hf Hf Hf O Hf Hf O O O Hf Hf O Hf O O O Hf O Hf O O O O O O O O Hf Hf O O Hf Ba O O O Ba O O O O O Ba Yb Ba Ba Yb Ba O", "tags": "01000110010010111010110110011101111010000110111101110000110000011010101022221112112112212212212122211122122221112211111112221112121121212122221111111111111111111", "positions_angstrom": [[2.609, 7.785, 8.479], [5.844, 6.247, 11.66], [5.663, 5.964, 8.696], [4.306, 8.141, 6.531], [8.296, 1.01, 6.367], [4.042, 4.839, 13.199], [8.994, 9.179, 12.314], [8.242, 5.737, 7.691], [5.286, 4.387, 8.63], [6.538, 1.827, 9.774], [10.488, 8.053, 6.645], [6.395, 3.799, 7.62], [0.066, 5.992, 12.235], [2.153, 3.563, 5.911], [5.753, 3.31, 9.864], [1.45, 8.254, 10.665], [9.651, 4.676, 11.845], [8.825, 5.439, 6.204], [1.274, 7.407, 9.29], [3.838, 4.085, 7.968], [4.048, 9.149, 10.971], [3.26, 6.763, 11.746], [0.274, 1.742, 6.2], [5.592, 0.769, 10.628], [4.867, 7.278, 13.848], [6.728, 1.001, 6.697], [0.624, 3.317, 6.445], [0.022, 6.927, 13.624], [7.787, 6.823, 9.966], [9.244, 9.79, 10.793], [6.477, 1.127, 8.325], [4.36, 10.374, 9.972], [0.393, 1.276, 10.691], [3.015, 0.874, 10.049], [2.35, 1.865, 12.527], [6.797, 8.0, 7.715], [0.814, 4.266, 9.504], [1.538, 8.068, 6.127], [9.853, 0.628, 8.395], [2.889, 5.972, 6.455], [6.051, 10.086, 6.274], [2.779, 8.337, 11.636], [9.888, 4.279, 10.285], [4.785, 4.361, 5.551], [1.495, 6.449, 14.187], [1.315, 5.798, 9.521], [1.934, 1.762, 10.94], [9.51, 0.709, 10.005], [9.567, 6.902, 5.907], [8.132, 1.673, 10.25], [4.555, 6.262, 12.644], [7.403, 6.57, 11.511], [9.976, 4.324, 5.875], [4.895, 9.647, 8.595], [7.15, 6.618, 8.508], [6.222, 2.207, 5.714], [9.403, 6.723, 14.755], [1.875, 3.381, 10.457], [7.487, 4.775, 5.442], [0.604, 3.731, 7.999], [3.409, 4.463, 6.434], [5.507, 8.925, 7.277], [6.265, 3.812, 6.0], [3.006, 1.768, 14.159], [2.603, 8.989, 13.068], [0.049, 7.833, 8.296], [10.293, 8.459, 13.056], [2.859, 7.511, 6.895], [4.606, 1.757, 14.081], [9.984, 9.557, 6.296], [7.861, 7.95, 12.244], [9.77, 0.587, 6.788], [8.796, 3.685, 22.544], [1.803, 8.936, 22.551], [7.046, 10.35, 23.03], [3.546, 1.29, 24.559], [3.696, 6.522, 16.648], [1.77, 0.758, 20.2], [4.679, 2.403, 18.801], [5.298, 2.437, 24.132], [5.025, 4.38, 18.645], [6.535, 8.976, 18.196], [3.552, 8.981, 24.51], [8.808, 9.437, 20.34], [2.486, 0.6, 15.189], [1.8, 6.214, 22.742], [7.049, 6.541, 24.554], [1.897, 8.747, 16.489], [7.048, 5.1, 23.028], [1.799, 3.686, 22.547], [3.2, 2.396, 20.157], [5.301, 3.683, 22.546], [3.548, 10.349, 23.033], [0.716, 2.475, 19.791], [8.798, 8.934, 22.548], [7.053, 0.384, 17.811], [0.05, 6.54, 24.556], [5.297, 0.962, 22.744], [7.049, 1.291, 24.554], [8.853, 10.499, 18.594], [2.089, 7.234, 17.9], [4.681, 9.092, 16.008], [8.797, 2.438, 24.13], [3.55, 3.732, 24.504], [8.765, 7.618, 19.789], [1.8, 7.685, 24.134], [1.799, 0.964, 22.743], [0.048, 1.292, 24.557], [3.55, 6.539, 24.555], [4.89, 0.313, 18.552], [3.744, 2.122, 17.118], [3.499, 5.133, 20.947], [0.048, 10.351, 23.032], [3.549, 5.1, 23.028], [1.864, 4.072, 20.363], [1.706, 5.128, 18.617], [5.074, 9.276, 20.002], [3.289, 10.382, 17.05], [6.857, 6.363, 16.624], [10.456, 6.861, 17.296], [6.919, 10.076, 20.743], [5.299, 7.686, 24.13], [1.798, 2.437, 24.132], [0.048, 8.982, 24.508], [5.351, 5.442, 20.27], [3.5, 10.222, 20.838], [7.086, 4.99, 20.931], [8.798, 0.961, 22.742], [5.384, 7.592, 17.322], [5.297, 8.934, 22.545], [8.81, 5.685, 16.526], [5.352, 7.255, 19.551], [5.299, 6.212, 22.74], [0.114, 5.014, 20.887], [7.046, 8.983, 24.504], [1.786, 0.392, 18.281], [7.048, 3.734, 24.506], [6.687, 2.181, 18.585], [0.046, 3.733, 24.503], [0.048, 5.101, 23.029], [8.799, 7.686, 24.133], [8.799, 6.213, 22.742], [1.16, 7.667, 19.533], [10.162, 6.314, 19.392], [5.8, 9.908, 13.721], [7.526, 0.523, 15.954], [2.34, 3.211, 14.696], [8.422, 10.314, 13.271], [8.274, 2.293, 14.107], [3.654, 8.614, 18.399], [9.112, 3.932, 15.782], [8.122, 5.189, 12.055], [0.045, 10.375, 20.884], [10.248, 3.565, 12.823], [8.61, 2.994, 20.146], [1.909, 4.482, 13.057], [4.774, 4.231, 15.728], [9.86, 9.261, 16.232], [3.042, 7.917, 14.843], [0.919, 3.013, 17.081], [9.111, 4.914, 18.362]]}, "structure_after_r2SCAN": {"cell_angstrom": [10.5, 10.5, 30.0], "elements": "O O O O O O Si O Si Si Si O O O O O Si Si Si O O O O O O Si Si Si O O O Si O O O O Si O O O O Si O O O O Si Si O O Si Si O O Si O O O O O Si Si Si Si O O O Si O O O Si O O Hf O O Hf Hf Hf O O O Hf O O O O Hf O O O Hf O O Hf O O O O Hf O Hf O O Hf O O O O O O Hf Hf Hf O Hf Hf O O O Hf Hf O Hf O O O Hf O Hf O O O O O O O O Hf Hf O O Hf Ba O O O Ba O O O O O Ba Yb Ba Ba Yb Ba O", "tags": "01000110010010111010110110011101111010000110111101110000110000011010101022221112112112212212212122211122122221112211111112221112121121212122221111111111111111111", "positions_angstrom": [[2.609, 7.785, 8.479], [5.683, 6.369, 11.587], [5.663, 5.964, 8.696], [4.306, 8.141, 6.531], [8.296, 1.01, 6.367], [3.884, 4.855, 13.003], [8.813, 9.261, 12.279], [8.242, 5.737, 7.691], [5.286, 4.387, 8.63], [6.52, 1.839, 9.768], [10.488, 8.053, 6.645], [6.395, 3.799, 7.62], [-0.187, 6.129, 12.036], [2.153, 3.563, 5.911], [5.744, 3.321, 9.858], [1.349, 8.361, 10.593], [9.468, 4.748, 11.758], [8.825, 5.439, 6.204], [1.26, 7.422, 9.289], [3.838, 4.085, 7.968], [3.962, 9.208, 10.93], [3.096, 6.856, 11.667], [0.274, 1.742, 6.2], [5.556, 0.795, 10.609], [4.6, 7.3, 13.809], [6.728, 1.001, 6.697], [0.624, 3.317, 6.445], [-0.246, 6.98, 13.483], [7.756, 6.847, 9.959], [9.128, 9.824, 10.747], [6.477, 1.127, 8.325], [4.32, 10.415, 9.938], [0.354, 1.287, 10.637], [2.99, 0.941, 9.955], [2.272, 1.88, 12.428], [6.797, 8.0, 7.715], [0.731, 4.302, 9.496], [1.538, 8.068, 6.127], [9.853, 0.628, 8.395], [2.889, 5.972, 6.455], [6.051, 10.086, 6.274], [2.659, 8.439, 11.577], [9.773, 4.317, 10.205], [4.785, 4.361, 5.551], [1.212, 6.474, 14.05], [1.282, 5.818, 9.518], [1.884, 1.793, 10.868], [9.466, 0.726, 9.992], [9.567, 6.902, 5.907], [8.109, 1.721, 10.23], [4.383, 6.319, 12.564], [7.257, 6.63, 11.487], [9.976, 4.324, 5.875], [4.895, 9.647, 8.595], [7.15, 6.618, 8.508], [6.222, 2.207, 5.714], [9.033, 6.684, 14.462], [1.786, 3.419, 10.425], [7.487, 4.775, 5.442], [0.604, 3.731, 7.999], [3.409, 4.463, 6.434], [5.507, 8.925, 7.277], [6.265, 3.812, 6.0], [2.781, 1.879, 14.074], [2.431, 9.137, 12.966], [0.049, 7.833, 8.296], [10.114, 8.546, 13.0], [2.859, 7.511, 6.895], [4.386, 1.852, 14.095], [9.984, 9.557, 6.296], [7.688, 8.025, 12.191], [9.77, 0.587, 6.788], [8.033, 3.978, 22.169], [1.04, 9.23, 22.176], [6.283, 10.643, 22.654], [2.783, 1.584, 24.183], [3.226, 6.676, 16.512], [1.02, 0.986, 19.86], [3.998, 2.559, 18.61], [4.534, 2.73, 23.757], [4.345, 4.533, 18.427], [5.939, 9.208, 18.067], [2.788, 9.275, 24.134], [8.047, 9.723, 20.025], [2.099, 0.726, 14.994], [1.036, 6.508, 22.366], [6.286, 6.834, 24.178], [1.406, 8.853, 16.214], [6.284, 5.393, 22.653], [1.035, 3.98, 22.172], [2.444, 2.614, 19.878], [4.538, 3.976, 22.17], [2.784, 10.642, 22.657], [0.007, 2.698, 19.374], [8.034, 9.227, 22.172], [6.369, 0.588, 17.486], [-0.714, 6.834, 24.18], [4.533, 1.256, 22.368], [6.285, 1.585, 24.179], [8.151, 10.822, 18.305], [1.516, 7.367, 17.666], [4.186, 9.254, 15.871], [8.034, 2.731, 23.754], [2.786, 4.025, 24.128], [8.142, 7.93, 19.416], [1.037, 7.979, 23.758], [1.035, 1.257, 22.368], [-0.716, 1.585, 24.181], [2.787, 6.832, 24.179], [4.25, 0.508, 18.304], [3.055, 2.32, 16.959], [2.708, 5.403, 20.596], [-0.715, 10.644, 22.657], [2.785, 5.393, 22.652], [1.124, 4.283, 20.038], [1.058, 5.326, 18.273], [4.371, 9.488, 19.798], [2.705, 10.518, 16.872], [6.331, 6.604, 16.413], [9.858, 7.09, 17.004], [6.178, 10.398, 20.454], [4.536, 7.98, 23.754], [1.035, 2.73, 23.756], [-0.716, 9.276, 24.132], [4.601, 5.635, 20.025], [2.766, 10.494, 20.489], [6.368, 5.232, 20.589], [8.035, 1.254, 22.366], [4.862, 7.777, 17.21], [4.533, 9.228, 22.169], [8.225, 5.873, 16.23], [4.71, 7.45, 19.332], [4.536, 6.505, 22.364], [-0.602, 5.266, 20.523], [6.282, 9.276, 24.129], [1.073, 0.532, 17.942], [6.285, 4.027, 24.13], [5.986, 2.419, 18.131], [-0.718, 4.027, 24.127], [-0.715, 5.395, 22.654], [8.036, 7.98, 23.757], [8.036, 6.506, 22.366], [0.55, 7.866, 19.236], [9.501, 6.596, 19.062], [5.532, 9.945, 13.698], [6.95, 0.601, 15.649], [2.109, 3.344, 14.514], [8.22, 10.415, 13.192], [7.684, 2.444, 13.813], [3.044, 8.805, 18.194], [8.287, 4.079, 15.506], [7.91, 5.189, 11.968], [-0.716, 10.65, 20.525], [10.085, 3.684, 12.766], [7.913, 3.256, 19.764], [1.745, 4.587, 12.908], [4.503, 4.379, 15.706], [9.435, 9.59, 16.178], [2.71, 7.996, 14.724], [0.427, 3.207, 16.743], [8.501, 5.152, 18.043]]}, "run_times": ["melt and quench of 2 cells with the learned potential PET-MAD, 64 runs (161 atoms): 2,278 to 5,481 s each on 4 vCPUs (AMD EPYC, Intel Xeon).", "r²SCAN relaxation in VASP, 127 runs (161 atoms): 1,347 to 9,140 s each on 16 vCPUs (AMD EPYC, Intel Xeon).", "HSE06 single point in VASP, 4 runs (161 atoms): 1,898 to 2,344 s each on 16 vCPUs (AMD EPYC)."]}